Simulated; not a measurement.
{"formula": "HfW2", "space_group": "Fd-3m", "property": "orbital make-up of the electronic states", "method": {"name": "r²SCAN, with Löwdin's projections of the states", "program": "our DFT code", "known_error": "In our tests on 61 crystals, our DFT code and VASP agreed within 0.05 eV on a centre and 1 point on a share nine times in ten, but another choice of orbitals often changes a share by 10 to 60% of itself, and typically moves a centre by 0.1 eV, or by 0.3 for an early metal's d and 0.7 for a metal's p."}, "notes": ["Our DFT code projects the states on free atoms' orbitals, made orthogonal by Löwdin's method, and our own script averages over energy, so counts and shares are approximate.", "A shell's centre is the mean energy of the middle 80% of its filled states, over all its element's atoms, and its marks are the means around their 10% and 90% points. Its count includes its share of the bonds, so a formally empty shell has one too.", "Energies are from the Fermi level, and states are counted down to −17 eV. A shell may have gaps between its marks, so its centre is a mean and needn't be a level. Weight in a distant band can pull a mark far out, and the centre too.", "Densities of states are of both spins, and are converged to about 5%, except beside narrow peaks and in dips. Those at the Fermi level are averaged over about 0.1 eV, so beside a steep edge they take in its tail.", "The rest of the states lies in shells that aren't named, such as most elements' outer s, or in no orbital, as between the atoms. Most metals' empty p shells aren't projected on, so their neighbours' counts and shares take in part of that weight.", "These states are calculated without spin–orbit coupling, which would split Hf 5d and W 5d."], "caution": "The crystal's structure or ground state is in some doubt; see the notes after the results.", "values": {"filled_shells": {"Hf 5d": {"electrons_per_atom": 3.0, "centre_eV": -1.82, "lower_mark_eV": -4.4, "upper_mark_eV": -0.6}, "W 5d": {"electrons_per_atom": 5.0, "centre_eV": -2.42, "lower_mark_eV": -4.5, "upper_mark_eV": -0.9}}, "states_at_the_fermi_level_per_eV_per_atom": 0.36, "mean_states_per_eV_per_atom_in_ranges_from_the_fermi_level": {"−1.5 to 0 eV": 1.12, "−0.3 to 0 eV": 0.42, "0 to 0.3 eV": 0.35, "0 to 1.5 eV": 0.67}, "shares_at_the_fermi_level_percent": {"W 5d": 62, "Hf 5d": 25, "the rest": 13}, "states_at_the_fermi_level_per_eV_per_atom_of_its_element": {"Hf 5d": 0.27, "W 5d": 0.34}}, "structure": {"origin_choice": 2, "cell": {"a": 7.587}, "sites": [["Hf", "8a", 0.125, 0.125, 0.125], ["W", "16d", 0.5, 0.5, 0.5]], "relaxed_in": "r²SCAN", "starting_structure": "a measured one from the Crystallography Open Database"}, "ground_state": {"method": "r²SCAN", "program": "our DFT code", "energy_above_hull_meV_per_atom": 0, "magnetic_order": "none"}, "notes_on_the_results": {"notes": ["Within 1.5 eV of the Fermi level the density of states, per eV and atom and averaged over about 0.1 eV, is highest (1.76) at −1.05 eV. It stays above half of that from −2.73 to −0.58 eV. Within 1.5 eV of the Fermi level it is lowest (0.34) at +0.10 eV.", "The remaining notes are on the crystal's structure and ground state.", "Only estimates put some other structures of this formula higher, so one may still be lower. They rest partly on a stored DFT result in our DFT code's r²SCAN, and partly on a structure that a learned potential relaxed, and DFT didn't."]}, "run_times": {"this_property": ["Our DFT code, r²SCAN single point with density of states (6 atoms, 8×8×8 k-mesh, 15×15×15 k-mesh for the density of states): 11 s on 4 vCPUs (AMD EPYC)."]}}